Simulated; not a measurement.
{"formula": "CaAg2CuF6", "space_group": "P2_1/c", "property": "relaxed structure and formation energy", "method": {"name": "r²SCAN", "program": "dft", "known_error": "On oxides and halides in our tests, it missed measured formation enthalpies by 0.07 eV per atom and volumes by 1% on average. Its competing phases and elements may have used any of our builds. Put on one zero, their energies agreed within 0.13 meV per atom in nine of ten, but about one magnetic run in fifty ended in another state."}, "notes": ["A learned potential took the relaxation's first steps, and DFT finished it. No distortion of lower symmetry was looked for, except any that an order of spins or orbitals brings, so the crystal may be unstable against one.", "The hull is built from a list of measured and predicted phases of these elements, in the same method. Most of those were relaxed by a learned potential and then loosely by DFT, which in a few left the potential's cell as it was.", "In our tests the cohesive energies of 22 transition metals missed by 0.4 eV per atom on average, and a compound carries its elements' errors in proportion.", "A label such as F1 counts that element's sites, in the structure's order.", "The formation energy is relative to fcc Ag, fcc Ca, fcc Cu and F₂ molecules.", "Our list of phases has no other structure of this formula, so none was compared.", "r²SCAN can choose the wrong magnetic order, or give one to a crystal that really has none."], "caution": "Some of these results are doubtful; see the notes after them.", "values": {"formation_energy_eV_per_atom": -2.248, "energy_above_hull_meV_per_atom": 52, "cohesive_energy_eV_per_atom": 3.95, "band_gap_eV": 1.38, "gap_is_direct": false, "least_direct_gap_eV": 1.45, "density_g_per_cm3": 5.22, "volume_Å3_per_atom": 13.8, "magnetic_order": "ferromagnetic", "kind_of_order_is_decided_in_this_method": false, "net_moment_μB_per_formula_unit": 1.0, "dimensions_of_bonding": 3, "is_polar": false, "nearest_neighbours_Å": {"Cu–F": 1.92, "Ca–F": 2.22, "Ag–F": 2.35}, "neighbours": {"Ag": "6 F at 2.35 to 2.69 Å [1 more F at 2.97 Å]", "Ca": "6 F (2 at 2.22, 2 at 2.25 and 2 at 2.26 Å) [CaF₆ octahedron, angles 85 to 95°]", "Cu": "6 F (4 at 1.92 and 2 at 2.30 Å) [CuF₆ octahedron, uneven bonds, angles 86 to 94°]", "F1": "1 Ca at 2.22 Å, 1 Cu at 2.30 Å and 2 Ag at 2.35 and 2.44 Å", "F2": "1 Cu at 1.92 Å, 1 Ca at 2.25 Å and 2 Ag at 2.43 and 2.66 Å", "F3": "1 Cu at 1.92 Å, 1 Ca at 2.26 Å and 2 Ag at 2.46 and 2.69 Å"}, "shortest_distances_of_other_pairs_Å": {"Ag–Cu": 3.34, "Ag–Ca": 3.39, "Ag–Ag": 3.86, "Ca–Cu": 4.0}, "lowest_mixture_of_other_formulas": [{"formula": "CaCuF4", "space_group": "I4/mcm", "share_of_atoms": 0.6, "formation_energy_eV_per_atom": -3.06, "structure_is_from": "the Materials Project"}, {"formula": "AgF", "space_group": "P6_3/mmc", "share_of_atoms": 0.4, "formation_energy_eV_per_atom": -1.159, "structure_is_from": "our own calculations"}], "energy_above_that_mixture_meV_per_atom": 52}, "structure": {"cell": {"a": 5.627, "b": 5.683, "c": 10.105, "beta": 121.38}, "sites": [["Ag", "4e", 0.2716, 0.0459, 0.7544], ["Ca", "2a", 0, 0, 0], ["Cu", "2d", 0.5, 0, 0.5], ["F", "4e", 0.1392, 0.0439, 0.2486], ["F", "4e", 0.2873, 0.6904, 0.0589], ["F", "4e", 0.3736, 0.2243, 0.056]], "relaxed_in": "r²SCAN", "before_relaxation": {"source": "a calculated one from the Alexandria database", "space_group": "P2_1/c", "cell": {"a": 5.717, "b": 5.768, "c": 10.334, "beta": 121.37}, "sites": [["Ag", "4e", 0.2681, 0.0414, 0.7534], ["Ca", "2a", 0, 0, 0], ["Cu", "2d", 0.5, 0, 0.5], ["F", "4e", 0.1393, 0.046, 0.2457], ["F", "4e", 0.2858, 0.6885, 0.0584], ["F", "4e", 0.3735, 0.2238, 0.0545]]}}, "notes_on_the_results": {"notes": ["Another state ties with parallel spins, which are shown by convention.", "The lowest orders that were compared lie within 1 meV per magnetic atom of each other, so in this method the crystal would order only below about 10 K, if at all, unless other pairs of spins couple more strongly.", "Through its 6 F, Ag shares edges with 2 Ag, 2 Ca and 2 Cu, and corners with 2 Ag (Ag–F–Ag 120°), 2 Ca and 2 Cu. Through its 6 F, Ca shares edges with 4 Ag, and corners with 4 Ag and 6 Cu. Through its 6 F, Cu shares edges with 4 Ag, and corners with 4 Ag and 6 Ca.", "The AgF in the mixture lies 20 meV per atom below a measured form, which is in space group Fm-3m (COD 9008598).", "The magnetic order is undecided, since the lowest states are too close to rank with confidence.", "The gap depends on the order: in r²SCAN and on the same k-points, another state, with opposed spins and no net moment, has a gap that is 0.09 eV wider.", "The band gap is indirect, from the zone-boundary point k = (0, 0.5, 0.5) to the zone-boundary point k = (0.5, 0.5, −0.5). Both edges of the gap belong to the minority spin. The least direct gap within one spin lies at the zone-boundary point k = (0.5, 0.5, 0). Here k is in the reciprocal axes of the conventional cell.", "Without a U, the gap in r²SCAN of a compound with moments on an open d shell can be several times too narrow."]}, "run_times": {"relaxation_and_ground_state": ["The learned potential PET-MAD, first guess at the structure, which DFT may not use (20 atoms): 19 s on 4 vCPUs (AMD EPYC).", "r²SCAN single point, 5 runs (20 atoms): from 10 s (36 k-points, light settings) to 23 s (36 k-points, spin-polarised, light settings) on 4 vCPUs (AMD EPYC), summing to 84 s.", "r²SCAN single point, 10 runs (spin-polarised): from 9 s (20 atoms, 36 k-points, light settings) to 41 s (40 atoms, 80 k-points) on 16 vCPUs, summing to 3.7 min.", "r²SCAN relaxation (20 atoms, 36 k-points, spin-polarised, 6 steps): 16 s on 16 vCPUs (Intel Xeon).", "r²SCAN single point with band energies, 3 runs (20 atoms, 160 k-points, spin-polarised): from 22 s (bands at 30 k-points) to 35 s (bands at 65 k-points) on 16 vCPUs (AMD EPYC), summing to 79 s.", "Together these used 92 vCPU-minutes."]}}